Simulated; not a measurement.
{"formula": "SrCaHfSnO6", "space_group": "F-43m", "property": "refractive index and optical absorption", "method": {"name": "r²SCAN by independent particles, moved to HSE06's gap, without excitons, local fields, phonons or spin–orbit coupling", "program": "dft", "known_error": "In our tests on 54 crystals with direct gaps over 1.2 eV, it missed the refractive index measured below the gap by 3% on average, while Abbe numbers were about a quarter too high, and absorption near the edge was often only half the measured."}, "notes": ["The remaining notes are on the crystal's structure and ground state.", "The gap in r²SCAN is typically 20 to 30% too narrow, by our tests."], "structure": {"cell": {"a": 8.136}, "sites": [["Sr", "4a", 0, 0, 0], ["Ca", "4b", 0.5, 0.5, 0.5], ["Hf", "4c", 0.25, 0.25, 0.25], ["Sn", "4d", 0.75, 0.75, 0.75], ["O", "24g", 0.5012, 0.25, 0.25]], "relaxed_in": "r²SCAN", "starting_structure": "a calculated one from the Alexandria database"}, "values": {"refractive_index_at_long_wavelengths": 1.92, "electronic_permittivity": 3.68, "refractive_index_at_589_nm": 1.95, "abbe_number": 42, "onset_of_direct_absorption_at_1_per_μm_eV": 6.22, "onset_above_band_gap_eV": 0.71, "onset_of_direct_absorption_at_10_per_μm_eV": 6.49, "direct_absorption_at_589_nm_per_μm": 0, "efficiency_of_an_ideal_solar_cell_0.5_μm_thick_by_direct_absorption_percent": 0.0}, "ground_state": {"method": "r²SCAN", "program": "dft", "energy_above_hull_meV_per_atom": 96, "magnetic_order": "none"}, "notes_on_the_results": {"notes": ["Every transition is moved up by 0.84 eV, which makes the least direct gap 5.51 eV, as in HSE06. That is also its band gap.", "The transition across r²SCAN's least direct gap, at Γ, is forbidden or nearly so: its Kane energy 2|p|²/m is under 0.01 eV. The first transition at that point whose mean Kane energy is 1 eV or more lies 0.71 eV higher.", "Direct absorption that is under 1 per μm, but can still matter in a thick piece, begins at the least direct gap of 5.51 eV.", "Up to 13 eV, the mean ε₂, smoothed by 0.1 eV, has peaks of 7.8 at 7.7 eV and 3.4 at 12.0 eV.", "The onsets share the error of HSE06's gap. In our tests on crystals other than halides to which it gave 4 to 6 eV, HSE06 missed 14 measured band gaps by 0.4 eV on average, nearly always too narrow, and 28 edges of absorption by as much, either way."]}, "run_times": {"this_property": ["HSE06 single point (10 atoms, 4×4×4 k-mesh): 11 s on 16 vCPUs (AMD EPYC).", "r²SCAN single point with independent-particle optics (10 atoms, 5×5×5 k-mesh, 93 bands, k·p interpolation between the k-points): 35 s on 4 vCPUs (AMD EPYC).", "r²SCAN single point with independent-particle optics (10 atoms, 5×5×5 k-mesh, 1 k-point for the optics, 35 empty bands): 8 s on 4 vCPUs (AMD EPYC).", "Together these used 5.8 vCPU-minutes."]}}